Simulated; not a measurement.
{"formula": "Ba2InGa7", "space_group": "P-4m2", "property": "electric field gradients and quadrupole couplings", "method": {"name": "r²SCAN", "program": "dft", "known_error": "In our tests on 74 crystals, 83 quadrupole couplings of various elements lay typically 10% from the measured ones, and within 25% four times in five, though small ones can be far off."}, "notes": ["The gradients are for atoms at rest. Vzz is the tensor's principal value of largest size. A coupling is the size of eQVzz/h, for the isotope's tabulated quadrupole moment Q (Stone, IAEA, INDC(NDS)-0833, 2021). A site's number counts its element's sites in the structure's order.", "Spin–orbit coupling is left out, which can move the gradients at and beside In. In our tests it moved some heavy elements' by next to nothing, and Bi's in Bi₂Se₃ by over half."], "caution": "Some of these results are doubtful; see the notes after them.", "values": {"sites": {"Ba": {"Vzz_1e21_V_per_m2": 4.11, "asymmetry": 0.09, "isotope": "137Ba", "quadrupole_coupling_size_MHz": 23.4, "highest_NQR_line_MHz": 11.7}, "In": {"Vzz_1e21_V_per_m2": -10.3, "asymmetry": 0.0, "isotope": "115In", "quadrupole_coupling_size_MHz": 192, "highest_NQR_line_MHz": 32.0}, "Ga1": {"Vzz_1e21_V_per_m2": -6.19, "asymmetry": 0.0, "Vzz_axis": "along c", "isotope": "69Ga", "quadrupole_coupling_size_MHz": 25.6, "highest_NQR_line_MHz": 12.8}, "Ga2": {"Vzz_1e21_V_per_m2": -6.11, "asymmetry": 0.0, "Vzz_axis": "along c", "isotope": "69Ga", "quadrupole_coupling_size_MHz": 25.2, "highest_NQR_line_MHz": 12.6}, "Ga3": {"Vzz_1e21_V_per_m2": -6.29, "asymmetry": 0.0, "Vzz_axis": "along c", "isotope": "69Ga", "quadrupole_coupling_size_MHz": 26.0, "highest_NQR_line_MHz": 13.0}, "Ga4": {"Vzz_1e21_V_per_m2": -0.43, "asymmetry": 0.07, "Vzz_axis": "along c (towards a neighbouring Ga)", "isotope": "69Ga", "quadrupole_coupling_size_MHz": 1.76, "highest_NQR_line_MHz": 0.88}, "Ga5": {"Vzz_1e21_V_per_m2": 2.32, "asymmetry": 0.27, "Vzz_axis": "at right angles to c", "isotope": "69Ga", "quadrupole_coupling_size_MHz": 9.58, "highest_NQR_line_MHz": 4.85}}}, "structure": {"cell": {"a": 4.62, "c": 10.901}, "sites": [["Ba", "2g", 0, 0.5, 0.2581], ["In", "1a", 0, 0, 0], ["Ga", "1b", 0.5, 0.5, 0], ["Ga", "1c", 0.5, 0.5, 0.5], ["Ga", "1d", 0, 0, 0.5], ["Ga", "2g", 0, 0.5, 0.624], ["Ga", "2g", 0, 0.5, 0.8613]], "relaxed_in": "r²SCAN", "starting_structure": "a calculated one from the Alexandria database"}, "ground_state": {"method": "r²SCAN", "program": "dft", "energy_above_hull_meV_per_atom": 10, "magnetic_order": "none"}, "notes_on_the_results": {"notes": ["By Löwdin's projections, Ga1's p orbital along the axis of Vzz holds 0.73 electrons, and the two across it 0.59 each on average; Ga2's p orbital along the axis of Vzz holds 0.74 electrons, and the two across it 0.60 each on average; Ga3's p orbital along the axis of Vzz holds 0.74 electrons, and the two across it 0.60 each on average. These counts move charge from anions to cations, so they compare only between sites with like neighbours, and to about 0.03 electron. In our tests an imbalance of under 0.2 electron followed the gradient poorly.", "At Ba and In, a coarser mesh of k-points may change the gradient by up to a quarter, or by 0.04 × 10²¹ V/m² where it is small."]}, "run_times": {"this_property": ["r²SCAN single point with electric field gradients (10 atoms, 1,620 k-points): 29 s on 16 vCPUs (AMD EPYC).", "r²SCAN single point with electric field gradients (10 atoms, 784 k-points): 54 s on 4 vCPUs (AMD EPYC).", "r²SCAN single point (10 atoms, 384 k-points): 42 s on 4 vCPUs (AMD EPYC).", "Together these used 14 vCPU-minutes."]}}